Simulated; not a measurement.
{"formula": "FePt15Zn4", "space_group": "P4/mmm", "property": "orbital make-up of the electronic states", "method": {"name": "r²SCAN, with Löwdin's projections of the states", "program": "our DFT code", "known_error": "In our tests on 61 crystals, our DFT code and VASP agreed within 0.05 eV on a centre and 1 point on a share nine times in ten, but another choice of orbitals often changes a share by 10 to 60% of itself, and typically moves a centre by 0.1 eV, or by 0.3 for an early metal's d and 0.7 for a metal's p."}, "notes": ["Our DFT code projects the states on free atoms' orbitals, made orthogonal by Löwdin's method, and our own script averages over energy, so counts and shares are approximate.", "A shell's centre is the mean energy of the middle 80% of its filled states, over all its element's atoms, and its marks are the means around their 10% and 90% points. Its count includes its share of the bonds, so a formally empty shell has one too.", "In our tests against measurement (in arXiv:1505.05245 and arXiv:2007.11150), r²SCAN put the d states of Zn and Cd 1.6 to 3.2 eV too high.", "Energies are from the Fermi level, and states are counted down to −12 eV, or −17 for Zn 3d. A shell may have gaps between its marks, so its centre is a mean and needn't be a level. Weight in a distant band can pull a mark far out, and the centre too.", "Densities of states are of both spins, and are converged to about 5%, except beside narrow peaks and in dips. Those at the Fermi level are averaged over about 0.1 eV, so beside a steep edge they take in its tail.", "The rest of the states lies in shells that aren't named, such as most elements' outer s, or in no orbital, as between the atoms. Most metals' empty p shells aren't projected on, so their neighbours' counts and shares take in part of that weight.", "These states are calculated without spin–orbit coupling, which would split Pt 5d.", "The remaining notes are on the crystal's structure and ground state.", "r²SCAN can give a metal moments that are too large, or that the real one lacks, and can choose the wrong order."], "caution": "The crystal's structure or ground state is in some doubt; see the notes after the results.", "structure": {"cell": {"a": 3.896, "c": 19.427}, "sites": [["Fe", "1a", 0, 0, 0], ["Pt", "1c", 0.5, 0.5, 0], ["Pt", "2e", 0, 0.5, 0.5], ["Pt", "2h", 0.5, 0.5, 0.1991], ["Pt", "2h", 0.5, 0.5, 0.3997], ["Pt", "4i", 0, 0.5, 0.0984], ["Pt", "4i", 0, 0.5, 0.2996], ["Zn", "2g", 0, 0, 0.2005], ["Zn", "2g", 0, 0, 0.3999]], "relaxed_in": "r²SCAN", "starting_structure": "a calculated one from the Alexandria database"}, "values": {"filled_shells": {"Fe 3d": {"electrons_per_atom": 6.4, "centre_eV": -4.12, "lower_mark_eV": -6.1, "upper_mark_eV": -1.3}, "Pt 5d": {"electrons_per_atom": 9.0, "centre_eV": -3.42, "lower_mark_eV": -6.1, "upper_mark_eV": -1.1}, "Zn 3d": {"electrons_per_atom": 10.0, "centre_eV": -7.14, "lower_mark_eV": -7.5, "upper_mark_eV": -5.8}}, "states_at_the_fermi_level_per_eV_per_atom": 0.81, "mean_states_per_eV_per_atom_in_ranges_from_the_fermi_level": {"−1.5 to 0 eV": 0.91, "−0.3 to 0 eV": 0.75, "0 to 0.3 eV": 0.79, "0 to 1.5 eV": 0.47}, "shares_at_the_fermi_level_percent": {"Pt 5d": 77, "Fe 3d": 3, "the rest": 20}, "states_at_the_fermi_level_per_eV_per_atom_of_its_element": {"Fe 3d": 0.44, "Pt 5d": 0.84, "Zn 3d": 0.018}}, "ground_state": {"method": "r²SCAN", "program": "our DFT code", "energy_above_hull_meV_per_atom": 0, "magnetic_order": "antiferromagnetic", "kind_of_order_is_decided_in_this_method": false}, "notes_on_the_results": {"notes": ["Within 1.5 eV of the Fermi level the density of states, per eV and atom and averaged over about 0.1 eV, is highest (1.55) at the lower end of that range. Within 1.5 eV of the Fermi level it is lowest (0.15) at the upper end of that range.", "The remaining notes are on the crystal's structure and ground state.", "The magnetic order is undecided, since the lowest states are too close to rank with confidence."]}, "run_times": {"this_property": ["Our DFT code, r²SCAN single point with density of states (40 atoms, 243 k-points, 867-point k-mesh for the density of states, spin-polarised): 7.0 min on 16 vCPUs (Intel Xeon)."]}}